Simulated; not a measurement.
{"material": "amorphous SiO₂/largely crystalline HfO₂ with an oxide layer of 75% P and 25% Y", "family": "dipole layers between amorphous silica and largely crystalline hafnia", "design": {"dopant": "P", "codopant": "Y", "share": 25}, "added_cations_1e14_per_cm2": {"P": 5.44, "Y": 1.81}, "method": "Learned potentials made this structure. NEP89 quenched the two films, and PET-MAD relaxed them, and then, with every mass set to 25 u, melted the middle of the stack at 5000 K, held it at 3200 K for 4.5 ps, cooled it to 1400 K in 9 ps and then to 100 K, and relaxed it. r²SCAN at 500 eV (PAW, Γ point, dipole correction) then relaxed it for up to 12 steps, towards 0.12 eV/Å. Atoms tagged 0 stayed where the potentials put them, and those tagged 2 moved as one body. The undoped stacks' and crystalline oxides' values were calculated beforehand in the DFT code, with the same PAW files. A threshold shift is the vacuum step of a blank, which is the same stack with a layer of HfO₂, less this stack's. Each film's order is measured by the strongest Bragg peak of its outermost 12 cations, which is 1 in a perfect crystal. With only that many atoms, even a glass has a sizeable peak by chance. They are mostly atoms that are held during the melt, so either film can be less ordered nearer the layer. A cell counts only if a chain of bonds to oxygen joins the silica to the hafnia. By our own rule, a bond is within 1.25 times the sum of two covalent radii, or 3.1 Å for Ag, Cd, Hg, Tl, Pb, Bi and Po. This test wasn't applied to the blank's cells, or to those of the check against measurements. In trials with P alone, no chain of bonds joined the silica to the hafnia in 3 of 16 cells. The shift of such a cell is that of two separate faces with the oxide between them, and not of a bonded gate stack.", "check_against_measurements": "This method missed its check: for six elements, differences between mean shifts were 0.32 V off, where 0.25 was allowed and predicting no change gives 0.44. That supports a large change's direction, and not its size. The other quantities are unchecked. No measured shift was compared for P. Measured with Y alone, in other stacks: −0.14 V for 0.1 nm of its oxide, and −0.22 V for 0.7 nm (Zheng et al., IEEE Transactions on Electron Devices, 2022).", "limits": "There is no silicon channel, gate metal or fixed charge, and the layer was put at the interface by hand. The potentials have no explicit long-range electrostatics. PET-MAD's energies favour large dipoles more than r²SCAN's do, so it probably exaggerates differences between layers. The slab's free faces can set its gap. The melt's height is fixed by an assumed volume for each oxide, which the added thickness mostly repeats.", "zero_of_the_shifts": "The blank only adds HfO₂ to HfO₂, which should shift nothing, yet its vacuum step lies 0.26 ± 0.05 V from that of the stack with no layer, for an unknown cause. So the zero of these shifts is unsure by about that much, and those from the blank were mostly more negative than the measured ones.", "threshold_shift_of_all_cells_V": {"mean": -0.42, "standard_error": 0.111, "cells": 114, "mean_from_the_stack_with_no_layer": -0.139}, "r2SCAN": {"vacuum_step_hafnia_less_silica_eV": -1.215, "slab_gap_eV": 4.14, "highest_filled_state_shares": {"O": 0.96, "Si": 0.0, "Hf": 0.01, "P": 0.01, "Y": 0.01}, "lowest_empty_state_shares": {"O": 0.39, "Si": 0.0, "Hf": 0.61, "P": 0.0, "Y": 0.0}, "threshold_shift_V": 0.419, "largest_force_left_eV_per_angstrom": 0.074, "dopants": {"P": {"effective_coordination_number": 3.93, "oxygen_bond_angstrom": 1.539, "share_of_its_oxygens_on_Si": 0.17, "share_of_its_oxygens_on_Hf": 0.46}, "Y": {"effective_coordination_number": 5.63, "oxygen_bond_angstrom": 2.281, "share_of_its_oxygens_on_Si": 0.0, "share_of_its_oxygens_on_Hf": 0.25}}, "strongest_Bragg_peak_of_the_outermost": {"Hf": 1.0, "Si": 0.59}, "fewest_bonds_to_cut_to_part_the_films": 4, "Si_O_Si_bridges": 46, "oxygens_on_one_Si": 4, "O_O_bonds": 0}, "structure_from_the_learned_potentials": {"cell_angstrom": [10.5, 10.5, 30.0], "elements": "O Si O O Si O O O Si O O O Si Si O O Si O O Si Si Si O O O O O O O Si Si O O Si O Si Si O Si O O O O O O O Si O O Si O Si O Si O Si O O O Si O O O Si O O Si Si O O O O O O Hf O O Hf O Hf O Hf O O Hf O O O O O O Hf O O Hf Hf O O Hf O Hf O O O O O O Hf Hf Hf O Hf O Hf Hf O Hf O O O O Hf O O O Hf Hf O O Hf O O O Hf O O Hf O O O Hf O O O O P O Y O P O O O O O P P O O P O O O O O O O P O Y", "tags": "11101001111001111000000001101101110011010000100011111010011010010000101122212222121121212211212111112211211111222112112211221221122212111222122111111111111111111111111111", "positions_angstrom": [[0.398, 8.45, 12.359], [9.778, 9.579, 11.938], [6.0, 6.166, 9.138], [5.727, 4.44, 7.312], [4.583, 7.977, 11.698], [9.86, 3.636, 5.912], [4.069, 10.345, 7.651], [3.047, 7.898, 12.347], [3.736, 2.218, 11.395], [6.899, 3.632, 9.576], [7.346, 8.457, 10.473], [3.89, 1.062, 5.308], [5.192, 7.603, 6.096], [6.407, 2.159, 10.194], [1.399, 5.779, 12.259], [3.256, 5.738, 9.086], [1.668, 6.067, 9.218], [2.062, 2.992, 5.661], [9.553, 6.292, 6.07], [6.739, 4.906, 8.47], [4.602, 10.347, 6.106], [10.162, 10.208, 6.538], [0.714, 2.523, 7.848], [4.682, 3.587, 5.224], [3.867, 2.398, 7.567], [8.263, 9.494, 12.566], [4.428, 2.664, 15.229], [0.279, 1.008, 5.741], [9.212, 2.088, 9.957], [8.53, 8.714, 9.369], [3.622, 2.554, 5.947], [1.483, 7.356, 10.208], [5.283, 2.666, 11.28], [6.998, 9.706, 11.519], [6.201, 0.14, 6.273], [4.479, 6.776, 8.94], [1.542, 7.386, 11.843], [0.938, 1.4, 10.094], [4.22, 1.172, 8.593], [3.502, 1.267, 10.058], [7.399, 4.626, 5.336], [4.439, 8.884, 5.398], [8.222, 4.952, 7.783], [5.248, 6.187, 5.302], [5.793, 1.386, 8.911], [1.017, 6.368, 7.778], [5.783, 4.693, 5.72], [9.318, 7.638, 8.406], [2.757, 3.511, 11.451], [1.364, 4.339, 11.451], [3.543, 1.43, 12.832], [3.659, 1.397, 14.436], [10.194, 0.639, 12.261], [8.778, 4.847, 6.237], [5.486, 9.302, 12.042], [7.301, 9.563, 6.776], [8.658, 9.953, 5.997], [0.998, 4.772, 9.918], [6.575, 5.167, 13.932], [10.303, 7.266, 7.162], [7.044, 0.793, 11.016], [10.142, 0.188, 8.092], [4.367, 7.405, 7.467], [10.363, 1.864, 11.219], [7.586, 9.566, 8.378], [0.325, 8.695, 6.508], [10.347, 1.604, 8.86], [0.586, 2.57, 6.233], [0.21, 3.279, 11.947], [6.732, 8.081, 6.373], [9.648, 9.429, 10.312], [4.372, 7.898, 10.097], [8.76, 9.46, 22.761], [5.261, 6.738, 22.961], [1.762, 8.212, 24.346], [6.811, 8.367, 20.237], [3.503, 1.816, 24.77], [0.008, 0.375, 23.24], [5.254, 4.208, 22.764], [0.008, 5.624, 23.247], [9.009, 5.143, 18.932], [5.263, 8.211, 24.351], [3.507, 5.521, 21.056], [4.02, 5.182, 13.656], [7.009, 0.374, 23.248], [3.771, 8.204, 20.405], [7.007, 1.813, 24.775], [5.296, 0.594, 19.369], [0.011, 9.507, 24.714], [1.759, 6.737, 22.959], [10.467, 7.932, 20.846], [8.62, 4.247, 20.577], [1.758, 1.488, 22.954], [9.079, 2.334, 20.105], [8.755, 2.96, 24.351], [1.679, 9.208, 20.581], [3.344, 0.178, 21.043], [9.023, 7.957, 18.768], [7.186, 1.376, 19.519], [6.73, 3.153, 20.221], [1.755, 2.959, 24.348], [7.014, 9.507, 24.724], [1.717, 7.814, 19.05], [5.815, 4.463, 16.846], [3.511, 7.067, 24.77], [8.612, 10.437, 18.976], [3.81, 3.039, 20.283], [5.301, 4.387, 20.705], [10.416, 1.146, 19.172], [3.291, 6.655, 19.208], [0.008, 1.812, 24.771], [3.509, 5.624, 23.245], [8.76, 6.738, 22.96], [3.292, 1.283, 19.105], [1.917, 4.058, 20.625], [8.758, 1.49, 22.958], [10.424, 6.575, 19.145], [0.046, 5.087, 21.052], [3.513, 9.51, 24.722], [0.012, 7.065, 24.775], [1.832, 5.274, 19.083], [8.72, 9.03, 20.525], [5.266, 9.458, 22.765], [5.259, 1.486, 22.961], [7.034, 5.429, 21.213], [8.762, 8.211, 24.348], [7.008, 5.623, 23.249], [1.399, 2.416, 19.687], [7.321, 1.99, 17.616], [3.508, 0.374, 23.244], [6.999, 4.256, 24.725], [1.765, 9.459, 22.761], [1.631, 0.001, 19.015], [5.255, 2.962, 24.35], [7.103, 0.197, 21.196], [10.468, 0.017, 20.997], [5.298, 9.508, 20.686], [8.75, 4.21, 22.767], [7.013, 7.064, 24.776], [1.756, 4.208, 22.765], [7.506, 4.721, 15.631], [0.001, 4.256, 24.721], [3.504, 4.259, 24.722], [3.665, 0.169, 17.393], [0.329, 6.508, 17.128], [4.206, 9.693, 16.354], [5.411, 5.677, 19.072], [2.962, 6.539, 15.227], [5.623, 9.278, 16.727], [10.199, 6.83, 15.766], [8.264, 0.328, 16.005], [0.826, 6.877, 14.752], [4.275, 10.498, 14.944], [9.197, 5.654, 15.432], [3.213, 8.585, 16.096], [3.097, 3.025, 16.077], [8.448, 1.701, 16.587], [2.282, 1.878, 15.28], [4.187, 6.428, 17.271], [5.285, 6.003, 13.627], [9.821, 1.815, 17.309], [5.129, 7.122, 14.639], [9.336, 8.084, 15.8], [5.452, 6.653, 12.189], [3.238, 2.715, 17.554], [6.82, 6.61, 17.046], [2.574, 4.401, 15.859], [5.604, 5.818, 17.524], [8.28, 2.884, 15.572], [7.81, 8.871, 17.094]]}, "structure_after_r2SCAN": {"cell_angstrom": [10.5, 10.5, 30.0], "elements": "O Si O O Si O O O Si O O O Si Si O O Si O O Si Si Si O O O O O O O Si Si O O Si O Si Si O Si O O O O O O O Si O O Si O Si O Si O Si O O O Si O O O Si O O Si Si O O O O O O Hf O O Hf O Hf O Hf O O Hf O O O O O O Hf O O Hf Hf O O Hf O Hf O O O O O O Hf Hf Hf O Hf O Hf Hf O Hf O O O O Hf O O O Hf Hf O O Hf O O O Hf O O Hf O O O Hf O O O O P O Y O P O O O O O P P O O P O O O O O O O P O Y", "tags": "11101001111001111000000001101101110011010000100011111010011010010000101122212222121121212211212111112211211111222112112211221221122212111222122111111111111111111111111111", "positions_angstrom": [[0.387, 8.5, 12.326], [9.749, 9.613, 11.924], [5.996, 6.164, 9.138], [5.727, 4.44, 7.312], [4.546, 8.019, 11.653], [9.86, 3.636, 5.912], [4.069, 10.345, 7.651], [3.012, 7.94, 12.307], [3.685, 2.242, 11.342], [6.885, 3.632, 9.577], [7.328, 8.458, 10.464], [3.89, 1.062, 5.308], [5.192, 7.603, 6.096], [6.386, 2.164, 10.2], [1.388, 5.822, 12.23], [3.25, 5.746, 9.105], [1.66, 6.077, 9.216], [2.062, 2.992, 5.661], [9.553, 6.292, 6.07], [6.739, 4.906, 8.47], [4.602, 10.347, 6.106], [10.162, 10.208, 6.538], [0.714, 2.523, 7.848], [4.682, 3.587, 5.224], [3.867, 2.398, 7.567], [8.238, 9.497, 12.548], [4.241, 2.674, 15.106], [0.279, 1.008, 5.741], [9.206, 2.117, 9.939], [8.521, 8.711, 9.367], [3.622, 2.554, 5.947], [1.453, 7.382, 10.174], [5.244, 2.66, 11.268], [6.979, 9.717, 11.502], [6.201, 0.14, 6.273], [4.479, 6.776, 8.94], [1.51, 7.43, 11.799], [0.924, 1.407, 10.106], [4.22, 1.172, 8.593], [3.467, 1.278, 10.024], [7.399, 4.626, 5.336], [4.439, 8.884, 5.398], [8.222, 4.952, 7.783], [5.248, 6.187, 5.302], [5.787, 1.382, 8.917], [1.017, 6.368, 7.778], [5.783, 4.693, 5.72], [9.318, 7.638, 8.406], [2.736, 3.553, 11.389], [1.339, 4.371, 11.433], [3.417, 1.418, 12.731], [3.488, 1.397, 14.331], [10.142, 0.676, 12.246], [8.778, 4.847, 6.237], [5.462, 9.325, 12.017], [7.301, 9.563, 6.776], [8.658, 9.953, 5.997], [0.958, 4.796, 9.906], [6.458, 5.165, 13.833], [10.303, 7.266, 7.162], [7.04, 0.808, 11.012], [10.142, 0.188, 8.092], [4.367, 7.405, 7.467], [10.338, 1.898, 11.211], [7.586, 9.566, 8.378], [0.325, 8.695, 6.508], [10.347, 1.604, 8.86], [0.586, 2.57, 6.233], [0.198, 3.306, 11.94], [6.732, 8.081, 6.373], [9.626, 9.451, 10.301], [4.352, 7.943, 10.052], [8.478, 9.445, 22.543], [4.979, 6.722, 22.743], [1.48, 8.196, 24.128], [6.533, 8.35, 20.051], [3.221, 1.8, 24.552], [-0.274, 0.36, 23.022], [4.972, 4.192, 22.546], [-0.274, 5.608, 23.029], [8.727, 5.126, 18.695], [4.981, 8.195, 24.133], [3.229, 5.53, 20.836], [3.917, 5.181, 13.525], [6.727, 0.358, 23.03], [3.503, 8.213, 20.174], [6.725, 1.798, 24.557], [5.014, 0.612, 19.182], [-0.271, 9.491, 24.496], [1.477, 6.721, 22.74], [10.18, 7.93, 20.659], [8.327, 4.237, 20.346], [1.476, 1.472, 22.736], [8.779, 2.319, 19.894], [8.473, 2.944, 24.133], [1.401, 9.208, 20.372], [3.059, 0.173, 20.841], [8.748, 7.943, 18.579], [6.903, 1.375, 19.286], [6.436, 3.182, 19.902], [1.473, 2.944, 24.13], [6.732, 9.491, 24.506], [1.436, 7.806, 18.874], [5.585, 4.456, 16.683], [3.229, 7.052, 24.552], [8.335, 10.422, 18.753], [3.515, 3.036, 20.103], [5.018, 4.381, 20.492], [10.136, 1.142, 18.97], [3.016, 6.658, 18.99], [-0.274, 1.797, 24.553], [3.227, 5.608, 23.027], [8.478, 6.722, 22.742], [3.013, 1.284, 18.922], [1.642, 4.059, 20.405], [8.476, 1.475, 22.74], [10.15, 6.565, 18.967], [-0.243, 5.091, 20.828], [3.231, 9.494, 24.504], [-0.27, 7.049, 24.557], [1.573, 5.272, 18.87], [8.437, 9.03, 20.323], [4.984, 9.442, 22.547], [4.977, 1.471, 22.743], [6.752, 5.405, 21.002], [8.48, 8.195, 24.13], [6.726, 5.607, 23.031], [1.105, 2.423, 19.476], [7.069, 1.972, 17.379], [3.226, 0.358, 23.026], [6.717, 4.24, 24.507], [1.483, 9.443, 22.543], [1.346, -0.0, 18.816], [4.973, 2.946, 24.132], [6.835, 0.194, 20.973], [10.176, 0.013, 20.787], [5.028, 9.506, 20.469], [8.468, 4.194, 22.549], [6.731, 7.048, 24.558], [1.474, 4.193, 22.546], [7.334, 4.713, 15.541], [-0.281, 4.24, 24.503], [3.222, 4.243, 24.504], [3.378, 0.149, 17.229], [0.107, 6.535, 16.969], [3.965, 9.674, 16.217], [5.141, 5.688, 18.884], [2.772, 6.534, 15.018], [5.361, 9.25, 16.65], [9.987, 6.845, 15.605], [7.994, 0.31, 15.76], [0.623, 6.888, 14.605], [4.095, 10.491, 14.828], [9.011, 5.649, 15.278], [2.984, 8.569, 15.912], [2.89, 3.044, 15.916], [8.2, 1.671, 16.359], [2.088, 1.888, 15.121], [3.959, 6.429, 17.061], [5.176, 6.005, 13.525], [9.566, 1.77, 17.091], [5.001, 7.126, 14.528], [9.109, 8.086, 15.613], [5.381, 6.666, 12.102], [3.021, 2.744, 17.395], [6.607, 6.584, 16.893], [2.363, 4.412, 15.667], [5.364, 5.816, 17.344], [8.072, 2.872, 15.364], [7.572, 8.874, 16.9]]}, "notes_on_the_results": {"note": "This is one small cell. Its step scatters from cell to cell by 0.6 to 1.2 V, depending on the layer, so only the mean of many is a prediction. A state's shares are as the DFT code divides it among the atoms, and another division would give other shares. In 26 of the 114 cells in the mean, cutting 3 bonds or fewer would part the two films. The other 88 have a mean shift of −0.44 ± 0.13 V."}, "run_times": ["melt and quench of 2 cells with the learned potential PET-MAD, 64 runs (170 atoms): 2,610 to 5,539 s each on 4 vCPUs (AMD EPYC, Intel Xeon).", "r²SCAN relaxation, 128 runs (170 atoms): 126 to 662 s each on 16 vCPUs (AMD EPYC, Intel Xeon).", "HSE06 single point, 3 runs (170 atoms): 481 to 887 s each on 16 vCPUs (AMD EPYC, Intel Xeon)."]}